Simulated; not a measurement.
{"property": "core-level binding energies and their shifts (XPS)", "surface": "Ru(0001), with a full layer of H in fcc hollows", "species": "NH2 (amino radical), after a reaction on the surface. It has become NH3 (with H from the slab, bonded to the surface's Ru). Within the slab 3 Ru–H bonds opened.", "structure_from": "r²SCAN+rVV10 in our DFT code relaxed it, after a search with a learned potential. That search was for the whole adsorbate and met this product on the way, so other products may lie lower, and the barrier to it wasn't calculated. In that functional it lies at -2.66 eV from the clean slab and the free adsorbate.", "series": ["Core levels of the products of the adsorption of NHx on Ru(0001), with a full layer of H in fcc hollows, changing the number of H", "Core levels of the products of the adsorption of the radicals CH3, NH2, OH and F on Ru(0001), with a full layer of H in fcc hollows, changing the element", "Core levels of the products of the adsorption of NH2 on Ru(0001), changing how the surface is ended"], "slab": "The slab was cut from the bulk crystal, with 4 atomic layers. The lowest 2 are held at the bulk's places. Here its cell has 64 Ru, 18 H and N in all, on 1.01 nm², which makes 0.99 of the added species per nm².", "definition": "A binding energy is the energy that takes one electron out of that atom's core shell, with the other electrons relaxed and the nuclei held, as in the main line of an X-ray photoelectron spectrum (XPS). It counts from the Fermi level. For a shift from a gas, the clean face's work function is added. A shift is this line less the other, so that a positive one is a higher binding energy. Its initial-state part is the change in the depth of the shell's Kohn–Sham level without a hole, and its final-state part is the rest, which is negative where the hole is better screened. Satellites, multiplets and vibrations are left out.", "method": "Plane-wave PAW DFT in VASP 6.6.1, in r²SCAN, RPBE and PBEsol, all on that one structure, with a cutoff of 450 eV, real-space projectors, Gaussian smearing of 0.15 eV, a shifted 3×3 mesh, and the Coulomb kernel cut off across the vacuum. The PAW files are Ru, H and N_GW. Each energy is the difference of two self-consistent total energies, with and without the hole (ΔSCF). The hole is spherical and has no spin, and the rest of the core is frozen. The runs have no spin. The electron goes to the Fermi level. Our own classical correction, for a charge and its mirror image with the calculated dipole, takes out the repulsion of the hole's periodic images. Charges are Bader's, from critic2, and count the hole's own. They're only a rough guide to a shift, since a hole makes its atom's basin swell, and the border between two atoms of one element moves easily. So a species' gain of Bader electrons overstates what the hole draws from the slab, most of all where its atom is bonded to the surface. A bond here is a distance within about 0.4 Å of the sum of two covalent radii.", "scale": "The calculation gives only differences, so each functional is made to match one measured line of each element, which no shift depends on: N 1s at 405.52 eV in NH3 gas (as given by Jana and Herbert, 2023); Ru 3d5/2 at 280 eV from the Fermi level in ruthenium (as given by the X-Ray Data Booklet).", "known_errors": "Our lab check was on faces of metals, clean and with atoms or small molecules. r²SCAN missed 19 measured shifts of the substrate's own top atoms by 0.07 eV on average, or 20% of their mean size (RPBE by 0.06 eV and PBEsol by 0.06 eV), and by 0.1 at most, and had the right sign in 15 of the 15 of 0.2 eV or more. It missed 34 binding energies by 0.20 eV on average, or 0.05% (RPBE by 0.26 eV and PBEsol by 0.27 eV), and by 0.7 at most. In a change of those from one species or surface to another it missed by 0.29 eV, or 23% of the changes' mean size. That met our own marks. On the molecules by which we chose the PAW files, r²SCAN's shifts differed on average from those of all-electron PySCF, whose whole core relaxes, by 0.04 eV for N (1%; 8 molecules; 0.02 eV in the final-state part alone) and 0.34 eV for Ru (5%; 3 molecules; 0.07 eV in the final-state part alone). In tests on Al, Cu or Ru, a line moved by 0.02 eV on average and 0.07 at most with the holes twice as far apart, at the same coverage (6 holes, in PBEsol); by 0.01 eV on average and 0.02 at most with a finer k-mesh (6 holes, in PBEsol); by 0.04 eV on average and 0.14 at most with a cutoff of 600 eV and exact projectors (6 holes, in r²SCAN). At the top of a tall species the holes' distance moved one by 0.11 eV. No thicker slab of a metal was tested. No shift of a surface species from a free molecule was checked against measurements, and such a one also has the error of the face's vacuum level. The lines are for this coverage, and include the field of the species in the other cells. In three PBEsol tests outside metals, a quarter of the coverage moved a line by 0.14 to 0.37 eV, or 14 to 27% of the species' change to the vacuum level. A line also depends on its structure: bonds 0.02 Å shorter moved one molecule's Hf 4f by 0.22 eV.", "substrate": {"about": "Its own lines are of a hole in a supercell of 96 atoms of the bulk crystal, at the slab's calculated lattice. The scales' crystals have lattices of their own, so even a pure metal's line can differ a little from the one that sets its scale.", "binding_energy_eV": {"Ru 3d5/2": {"r²SCAN": 279.99, "RPBE": 280.0, "PBEsol": 279.99}}, "clean_face's_work_function_eV": {"r²SCAN": 5.0, "RPBE": 4.84, "PBEsol": 5.03}, "work_function_with_the_species_in_r²SCAN_eV": 4.1}, "lines": [{"line": "N 1s", "atom": "N1", "which_is": "N in NH3, bonded to 3 H, and to Ru of the surface", "atoms_like_it_with_itself": 1, "bond_lengths_ang": {"H": [1.02, 1.02, 1.02], "surface Ru": [2.26]}, "height_over_the_clean_face's_outermost_heavy_atom_ang": 2.3, "binding_energy_eV": {"r²SCAN": 399.97, "RPBE": 399.95, "PBEsol": 399.91}, "shifts": [{"from": "free NH3's N bonded to 3 H", "eV": {"r²SCAN": -0.54, "RPBE": -0.73, "PBEsol": -0.58}, "initial-state_part_in_r²SCAN_eV": 2.93, "final-state_part_in_r²SCAN_eV": -3.47}], "in_r²SCAN": {"bader_charge_without_and_with_the_hole_e": [-1.21, -1.32], "species'_gain_of_bader_electrons_with_the_hole": 0.43, "correction_for_the_hole's_images_already_included_eV": -0.03}}, {"line": "Ru 3d5/2", "atom": "Ru2", "which_is": "surface Ru bonded to 2 H and 9 Ru, and to N of the species", "atoms_like_it_with_itself": 1, "bond_lengths_ang": {"H": [1.92, 1.94], "Ru": "2.65 to 2.78", "species N": [2.26]}, "height_over_the_clean_face's_outermost_heavy_atom_ang": 0.1, "binding_energy_eV": {"r²SCAN": 279.97, "RPBE": 279.97, "PBEsol": 279.97}, "shifts": [{"from": "the substrate's own line", "eV": {"r²SCAN": -0.02, "RPBE": -0.03, "PBEsol": -0.02}, "initial-state_part_in_r²SCAN_eV": 0.02, "final-state_part_in_r²SCAN_eV": -0.04}], "in_r²SCAN": {"bader_charge_without_and_with_the_hole_e": [0.26, -0.05], "correction_for_the_hole's_images_already_included_eV": 0.0}}, {"line": "Ru 3d5/2", "atom": "Ru3", "which_is": "surface Ru bonded to 2 H and 9 Ru", "atoms_like_it_with_itself": 2, "bond_lengths_ang": {"H": [1.87, 1.89], "Ru": "2.57 to 2.71"}, "height_over_the_clean_face's_outermost_heavy_atom_ang": 0.0, "binding_energy_eV": {"r²SCAN": 279.71, "RPBE": 279.73, "PBEsol": 279.72}, "shifts": [{"from": "the substrate's own line", "eV": {"r²SCAN": -0.28, "RPBE": -0.27, "PBEsol": -0.28}, "initial-state_part_in_r²SCAN_eV": -0.23, "final-state_part_in_r²SCAN_eV": -0.05}], "in_r²SCAN": {"bader_charge_without_and_with_the_hole_e": [0.11, -0.2], "correction_for_the_hole's_images_already_included_eV": 0.0}}], "agreement_of_the_functionals": {"shifts_whose_sign_they_agree_on": 2, "shifts_whose_sign_they_disagree_on": 0, "other_shifts_within_0.1_eV_of_zero_in_one_or_more": 1, "their_mean_span": "0.07 eV, or 25% of the shifts' mean size"}, "clean_face's_top_atoms'_binding_energies_in_r²SCAN_eV": ["Ru bonded to 3 H and 9 Ru, 0.0 Å deep: 279.77", "Ru bonded to 12 Ru, 2.1 Å deep: 280.10"], "structure": {"about": "In Å, with z along the outward normal. The atoms with lines are numbered, and the rest of the species and the slab's nearest atoms follow.", "cell_ang": [[10.788, 0.0, 0.0], [-5.394, 9.343, 0.0], [0.0, 0.0, 20.0]], "atoms": ["N1 0.00 0.00 0.00", "Ru2 0.00 -0.45 -2.22", "Ru3 1.35 1.83 -2.34", "H 0.82 0.53 0.27", "H 0.00 -0.88 0.51", "H -0.83 0.53 0.27", "H 1.33 3.36 -1.26", "H 2.67 1.02 -1.26", "H 1.43 -1.36 -1.32", "H -1.44 -1.37 -1.31", "H -2.67 1.02 -1.26", "Ru 2.69 2.59 -4.40", "Ru 1.35 0.25 -4.40", "Ru 0.00 2.60 -4.42", "Ru -1.35 1.82 -2.34", "Ru -1.35 0.25 -4.40", "Ru 0.00 4.13 -2.30", "Ru 0.00 -2.07 -4.38", "Ru 4.05 1.82 -2.30", "Ru 2.70 4.16 -2.30", "Ru 2.71 -0.52 -2.31", "Ru -2.71 -0.52 -2.31", "Ru 1.36 -2.87 -2.30", "Ru -1.35 -2.87 -2.30", "H 0.00 -3.59 -1.25", "H -1.34 3.36 -1.27", "H 4.05 3.37 -1.26"]}, "run_times": ["the ground state of a slab in VASP, in PBEsol and then RPBE and then r²SCAN (83 atoms): 1,255 s on 16 vCPUs (AMD EPYC).", "a core hole of a slab in VASP, in PBEsol and then RPBE and then r²SCAN, 3 runs (83 atoms): 1,288 to 2,733 s each on 16 vCPUs (AMD EPYC, Intel Xeon)."]}